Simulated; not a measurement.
{"film": "amorphous In–Ga oxide (In:Ga = 1:5)", "defect": "an oxygen vacancy", "method": "Plane-wave PAW DFT in VASP 6.6.1, with the potentials In_d, Ga_d_GW, Zn, O and H, at 450 eV, in a periodic amorphous cell of about 72 metal atoms, made self-consistent at the one k-point (¼, ¼, ¼). Each run begins with a rough one in PBEsol, which in a charged cell gives a BRMIX warning, as it starts from neutral atoms. Every run is a single point at a structure that r²SCAN relaxed in our DFT code, in a cell that a learned potential had quenched. A defect's structure is a minimum from a search about one site. It needn't be the lowest there, nor its charge the stable one. The cell has one defect for about 100 O, and a uniform background cancels any charge. Its O are matched to the perfect film's by the least movement, which also names any vacant site, and a distance from the defect is from the nearest of that site and its H. r²SCAN and LAK are meta-GGAs, and HSE06 is a screened hybrid. A shift is a core electron's binding energy, as XPS sees it, less its element's mean in the perfect cell. An initial-state shift has no hole, and is that of the depth of r²SCAN's 1s level, for the metals too. A shift with the hole comes from the cost in total energy of taking an electron from one atom's O 1s, In 3d, Ga 2p or Zn 2p shell and out of the cell, while the valence electrons relax, without spin, and the atoms and the other core electrons are held. That cost less the 1s level's depth is set against its mean over eight O, or two atoms of that metal, drawn at random from the perfect cell, and the difference is added to the initial-state shift. A defect's cell is aligned with the perfect one on the levels of the half of the atoms that lie furthest from the defect. The atoms described are any hydroxyl's O, the nearest metal to any H on metal and, where electrons are trapped, the nearby metal or pair of metals whose spheres gain most s electrons in r²SCAN. Beside an H, those must also match the metals that hold the electrons in our DFT code. If that leaves no O or no metal, the most changed one is added, which is that within 4 Å whose 1s level the defect moves most, up or down. In, Ga and Zn count as bonded to O within 2.65, 2.35 and 2.5 Å, and to H within 2.45, 2.2 and 2.25, and H to O within 1.3.", "film's_making": "The film is modelled by 8 cubic, periodic and stoichiometric cells of 180 atoms, with no surface and no hydrogen of their own. A learned potential cooled each from a melt, at 10 K/ps from 1,900 to 700 K, at no pressure. r²SCAN relaxed the cells to zero pressure, though a cube keeps a shear stress of about 1 GPa, and aged them: it put a vacancy (neutral, and +2) or a proton at each O, or a hydride beside each metal atom, relaxed, undid that and relaxed again, and kept any form that was over 0.04 eV lower with no O–O or metal–metal bond. A wider search can still find lower ones. A sputtered or ALD film isn't made so, and its structure may differ.", "known_errors": "An initial-state shift can have the wrong sign beside a defect: in our first 450 or so defects, r²SCAN's hole added 0.4 to 1.0 eV at a hydroxyl, and took 0.3 to 1.0 eV from a metal with trapped electrons, 0.2 ± 0.1 from a hydride's metal and 0.1 ± 0.2 from an O beside a vacancy. Beside a charged defect that was alone, with no free carriers, the shifts would be roughly 0.2 eV higher for each positive charge and lower for each negative one, which can be 100% of them, and that isn't added. The few drawn atoms leave the zero of the shifts with a hole unsure by about 0.04 eV, or 8% of a shift of 0.5 eV. In five defects' cells, a cutoff of 600 eV or four k-points moved r²SCAN's shifts by at most 0.01 eV, or 2% of their mean size. Between gases, such shifts were within about 5% of those of PySCF with all electrons, though each metal had only two or three gases. No larger cell was tried, and no second code has repeated a film.", "lab_check": "Against hydroxyls' measured O 1s shifts in eight crystalline hydroxides and oxyhydroxides, r²SCAN's were 14% (0.16 eV) off on average, mostly too small, which passes our bar of 25%. LAK's and HSE06's were 12% off. In amorphous InGaZnO₄, ZnGa₂O₄ and ZnAl₂O₄, seven separations of O 1s from a metal's line, less the same in that metal's own oxide, were 92% (0.23 eV) off in r²SCAN, which misses that bar, though the sources themselves scatter by 0.1 to 0.3 eV. The shifts of metal–metal bonds in GaSe and InSe had the right sign and were 33% too small, but are too few for a test. No shift at a vacancy or a hydride was checked.", "series": "XPS shifts: oxygen vacancies in amorphous In–Ga oxide (In:Ga = 1:5)", "cell": {"name": "cell 1, site 151", "atoms_with_no_defect": "In12 Ga60 O108", "side_Å": 12.97, "film's_density_g/cm³": 5.5}, "charge": "+2", "metals_about_the_vacant_site_in_the_perfect_film": "Ga3", "atoms_within_4_Å_of_the_defect_or_described_below,_by_their_numbers_in_this_cell,_xyz_in_Å": "the vacant site: 0.00 0.00 0.00; O 176: -0.06 0.86 1.33; Ga 71: -0.87 -1.20 1.31; Ga 55: 1.10 1.75 0.17; O 168: 0.79 -1.86 0.72; Ga 58: -1.90 -0.30 -1.59; O 79: -1.97 -1.65 -0.20; O 154: -0.41 -1.40 -2.28; O 76: -2.53 1.05 -0.36; O 170: 0.03 2.57 -1.22; O 165: 2.59 1.26 -0.71; In 3: 1.22 -2.50 -1.19; O 98: -2.05 -0.29 2.49; Ga 56: -1.80 2.66 -0.87; Ga 46: -1.19 1.35 2.80; O 118: -1.37 1.15 -2.86; O 92: 2.21 -1.37 -2.57; Ga 57: 2.39 -2.52 1.47; Ga 51: 0.13 2.27 -3.08; O 85: -0.95 -2.75 2.55; Ga 49: 0.77 -0.73 -3.73; O 133: 1.61 3.40 0.95", "atoms": [{"line": "O 1s of atom 133", "is": "the most changed O within 4 Å", "neighbours_(and_how_many_O_each_metal_has)": "Ga at 1.90 Å (4 O), Ga at 1.93 Å (4 O), Ga at 1.98 Å (4 O)", "from_the_defect_Å": 3.88, "in_the_perfect_film": "Ga at 1.86 Å (4 O), Ga at 2.03 Å (5 O), Ga at 2.13 Å (5 O), Ga at 2.17 Å (5 O)", "moved_from_there_Å": 0.39, "initial-state_shift_in_r²SCAN_eV": 0.87, "of_which_the_change_from_the_perfect_film_eV": 0.76, "shift_with_the_hole_eV": {"r²SCAN": 0.68, "LAK": 0.69, "HSE06": 0.7}}, {"line": "Ga 2p of atom 58", "is": "the most changed metal within 4 Å", "neighbours": "O at 1.94, 1.94, 1.98, 1.98 and 2.00 Å; nearest metal Ga at 2.91 Å", "from_the_defect_Å": 2.5, "in_the_perfect_film": "O at 1.90, 1.95, 1.98, 1.98 and 1.98 Å; nearest metal Ga at 2.79 Å", "moved_from_there_Å": 0.61, "initial-state_shift_in_r²SCAN_eV": 0.77, "of_which_the_change_from_the_perfect_film_eV": 0.42, "shift_with_the_hole_eV": {"r²SCAN": 0.7, "LAK": 0.75, "HSE06": 0.74}}], "other_atoms_within_4_Å": {"columns": "the atom (and its neighbours), its distance from the defect in Å, its initial-state shift in r²SCAN, and the change in that from the perfect film, in eV", "rows": ["O 176 (Ga3) 1.59 0.52 0.68", "Ga 71 (5 O) 1.98 0.76 0.28", "Ga 55 (4 O, was 5 O) 2.07 0.41 0.32", "O 168 (InGa2) 2.14 0.40 0.38", "O 79 (Ga3) 2.58 0.55 0.29", "O 154 (InGa3) 2.71 0.25 0.07", "O 76 (Ga3) 2.77 0.40 0.36", "O 170 (Ga3) 2.85 0.67 0.16", "O 165 (InGa2) 2.97 -0.24 0.34", "In 3 (5 O) 3.03 0.25 -0.07", "O 98 (Ga3) 3.24 0.54 -0.12", "Ga 56 (4 O) 3.33 0.33 0.19", "Ga 46 (4 O) 3.33 0.31 0.35", "O 118 (Ga3) 3.37 0.12 -0.24", "O 92 (In2Ga2) 3.66 0.06 -0.02", "Ga 57 (4 O) 3.77 0.05 0.15", "Ga 51 (4 O) 3.83 0.50 -0.08", "O 85 (Ga3) 3.87 0.76 0.01", "Ga 49 (5 O) 3.88 0.31 -0.04"]}, "initial-state_shifts_in_r²SCAN_of_the_cell's_107_O": {"mean_change_from_the_perfect_film_of_the_12_within_4_Å_eV": 0.22, "greatest_eV": {"here": 0.87, "at_the_same_sites_in_the_perfect_film": 0.76}, "number_over_+0.8_eV": {"here": 2, "at_the_same_sites_in_the_perfect_film": 0}}, "rough_addition_to_the_shifts_beside_the_defect_if_it_were_alone,_with_no_background_or_free_carriers,_as_a_point_charge_in_the_film's_calculated_static_permittivity_eV": 0.44, "mean_seconds_for_one_hole_on_16_vCPUs,_with_the_last_two_starting_from_r²SCAN's_orbitals": {"the start in PBEsol": 286, "r²SCAN": 436, "LAK": 494, "HSE06": 3388}, "run_times": ["r²SCAN ground state, with core levels and field gradients, in VASP, 2 runs (179 to 180 atoms): 567 to 590 s each on 16 vCPUs (Intel Xeon).", "single points with a core hole in r²SCAN, then LAK, then HSE06, in VASP, 2 runs (179 atoms): 4,409 to 4,805 s each on 16 vCPUs (AMD EPYC).", "LAK ground state, with core levels and field gradients, in VASP (179 atoms): 967 s on 16 vCPUs (AMD EPYC).", "HSE06 ground state, with core levels and field gradients, in VASP (179 atoms): 3,697 s on 16 vCPUs (AMD EPYC)."]}